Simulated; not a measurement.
{"formula": "SrAu6Ga", "space_group": "R-3m", "property": "Bader charges", "method": {"name": "r²SCAN, with Bader's analysis of the density", "program": "our DFT code", "known_error": "In our tests on over 100 crystals, our DFT code's and VASP's mean charges of an element differed by 0.01 e in the median, and by about 0.3 e at most, in perchlorates, where our DFT code's match a calculation with all the electrons."}, "notes": ["A Bader charge is not an oxidation state: in a salt it's usually smaller, and in an alloy it also counts how the atoms share the space.", "Our own script averages the atoms' charges, and gives any maximum of the density on a bond between two like atoms of a non-metal or metalloid to those atoms.", "Electrons between the atoms, as in an electride, count as an atom's unless the density has a maximum there.", "The values leave out spin–orbit coupling."], "structure": {"cell": {"a": 6.944, "c": 12.611}, "sites": [["Sr", "3a", 0, 0, 0], ["Au", "18h", 0.1313, 0.8687, 0.2275], ["Ga", "3b", 0, 0, 0.5]], "relaxed_in": "r²SCAN", "starting_structure": "a calculated one from the Alexandria database"}, "values": {"mean_charges_e": {"Sr": 1.54, "Au": -0.39, "Ga": 0.82}, "mean_basin_volumes_Å3": {"Sr": 19.5, "Au": 23.8, "Ga": 13.1}}, "ground_state": {"method": "r²SCAN", "program": "our DFT code", "energy_above_hull_meV_per_atom": 60, "magnetic_order": "none"}, "run_times": {"this_property": ["Our DFT code, r²SCAN single point with Bader charges (8 atoms, 576 k-points): 23 s on 4 vCPUs (AMD EPYC)."]}}